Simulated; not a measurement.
{"formula": "K2Sn(NH2)6", "space_group": "R-3", "property": "orbital make-up of the electronic states", "method": {"name": "r²SCAN, with Löwdin's projections of the states", "program": "our DFT code", "known_error": "In our tests on 61 crystals, our DFT code and VASP agreed within 0.05 eV on a centre and 1 point on a share nine times in ten, but another choice of orbitals often changes a share by 10 to 60% of itself, and typically moves a centre by 0.1 eV, or by 0.3 for an early metal's d and 0.7 for a metal's p."}, "notes": ["Our DFT code projects the states on free atoms' orbitals, made orthogonal by Löwdin's method, and our own script averages over energy, so counts and shares are approximate.", "A shell's centre is the mean energy of the middle 80% of its filled states, over all its element's atoms, and its marks are the means around their 10% and 90% points. Its count includes its share of the bonds, so a formally empty shell has one too.", "What a shell has below the lowest energy that is counted, as in the 2s bands of N, O and F, is left out, so its count can be short.", "Energies are from the valence-band top, and states are counted down to −12 eV, or −17 for K 3p and Sn 5s. A shell may have gaps between its marks, so its centre is a mean and needn't be a level. Weight in a distant band can pull a mark far out, and the centre too.", "The shares of the highest filled and the lowest empty state are means over any states that are degenerate with them. Those within 0.3 eV can differ, since a flatter band nearby can outweigh that state.", "These states are calculated without spin–orbit coupling, which would split Sn 5p.", "The remaining notes are on the crystal's structure and ground state.", "The gap in r²SCAN is typically 20 to 30% too narrow, by our tests."], "caution": "Some of these results are doubtful; see the notes after them.", "structure": {"cell": {"a": 6.317, "c": 20.026}, "sites": [["K", "6c", 0, 0, 0.178], ["Sn", "3a", 0, 0, 0], ["N", "18f", 0.003, 0.2795, 0.0657], ["H", "18f", 0.0421, 0.7636, 0.2957], ["H", "18f", 0.0692, 0.5534, 0.2584]], "relaxed_in": "r²SCAN", "starting_structure": "a calculated one from the Materials Project"}, "values": {"filled_shells": {"K 3p": {"electrons_per_atom": 6.0, "centre_eV": -12.27, "lower_mark_eV": -12.4, "upper_mark_eV": -12.2}, "Sn 5s": {"electrons_per_atom": 0.9, "centre_eV": -7.07, "lower_mark_eV": -14.4, "upper_mark_eV": -5.8}, "Sn 5p": {"electrons_per_atom": 1.2, "centre_eV": -3.29, "lower_mark_eV": -5.1, "upper_mark_eV": -1.5}, "N 2p": {"electrons_per_atom": 4.4, "centre_eV": -3.04, "lower_mark_eV": -6.3, "upper_mark_eV": -0.2}, "H 1s": {"electrons_per_atom": 0.4, "centre_eV": -5.73, "lower_mark_eV": -6.3, "upper_mark_eV": -2.8}}, "shares_within_0.3_eV_of_the_valence_band_top_percent": {"N 2p": 95, "the rest": 5}, "shares_within_0.3_eV_of_the_conduction_band_bottom_percent": {"H 1s": 17, "N 2p": 6, "Sn 5s": 3, "the rest": 73}, "shares_of_the_highest_filled_state_percent": {"N 2p": 97, "the rest": 3}, "shares_of_the_lowest_empty_state_percent": {"H 1s": 16, "N 2p": 3, "Sn 5s": 3, "the rest": 77}}, "ground_state": {"method": "r²SCAN", "program": "our DFT code", "energy_above_hull_meV_per_atom": 0, "magnetic_order": "none"}, "notes_on_the_results": {"notes": ["The highest energy at which K 3p holds most of the states is −12.15 eV, and the next band begins 5.45 eV above that.", "The rest of the states lies in shells that aren't named, such as most elements' outer s, or in no orbital, as between the atoms. At the conduction-band bottom it is so large that the named shells are a poor description. Most metals' empty p shells aren't projected on, so their neighbours' counts and shares take in part of that weight."]}, "run_times": {"this_property": ["Our DFT code, r²SCAN single point with density of states (21 atoms, 5×5×5 k-mesh, 11×11×11 k-mesh for the density of states): 16 s on 16 vCPUs (AMD EPYC)."]}}